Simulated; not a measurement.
{"formula": "AlCl2F", "space_group": "Immm", "property": "effective masses", "method": {"name": "r²SCAN+rVV10 without spin–orbit coupling or phonons, as the bare bands' conductivity masses, averaged over each edge's carriers at 300 K", "program": "The DFT code and BoltzTraP2 26.3.1", "known_error": "In our tests against HSE06 with spin–orbit coupling, r²SCAN's mean masses were 8% off for the electrons of 12 semiconductors and 13% off for the holes of nine, which were mostly too light."}, "notes": ["The layers lie in the ab plane.", "A carrier's mass is the harmonic mean over directions.", "The distance to the next band is the least at one k-point, among the states within 0.1 eV of the edge.", "Coordinates of k are in the reciprocal axes of the conventional cell.", "The remaining notes are on the crystal's structure and ground state.", "The gap of a halide in r²SCAN+rVV10 is typically 25 to 35% too narrow, by our tests."], "caution": "Some of these results are doubtful; see the notes after them.", "values": {"electron_mass_mₑ": 0.78, "electron_masses_by_direction_mₑ": {"along a": 0.54, "along b": 0.92, "along c": 1.1}, "electron_mass_within_layers_mₑ": 0.68, "electron_density_of_states_mass_mₑ": 1.3, "effective_density_of_conduction_states_at_300_K_per_cm3": 3.8e+19, "conduction_bottom_at": "near k = (0.46, 0, 1)", "distance_to_the_next_conduction_band_eV": 2.38, "hole_mass_mₑ": 2.0, "hole_masses_by_direction_mₑ": {"along b": 0.85, "along a": 3.7, "along c": 11}, "hole_mass_within_layers_mₑ": 1.4, "hole_density_of_states_mass_mₑ": 4.3, "effective_density_of_valence_states_at_300_K_per_cm3": 2.2e+20, "valence_top_at": "near k = (0.46, 0, 1)", "distance_to_the_next_valence_band_eV": 0.27}, "structure": {"cell": {"a": 3.335, "b": 3.627, "c": 11.883}, "sites": [["Al", "2a", 0, 0, 0], ["Cl", "4j", 0.5, 0, 0.1351], ["F", "2d", 0.5, 0, 0.5]], "relaxed_in": "r²SCAN+rVV10", "starting_structure": "a calculated one, made by putting other elements into a structure from the Materials Project or the Crystallography Open Database and relaxing it with the learned potential PET-OMat"}, "ground_state": {"method": "r²SCAN+rVV10", "program": "dft", "energy_above_hull_meV_per_atom": 22, "magnetic_order": "none"}, "notes_on_the_results": {"notes": ["HSE06 puts the conduction bottom at Γ, so the electrons' masses may differ from these."]}, "run_times": {"this_property": ["r²SCAN+rVV10 single point with band energies, 6 runs (4 atoms, 147 k-points): from 5 s (bands at 1 k-point) to 16 s (bands at 320 k-points) on 4 vCPUs, summing to 54 s.", "BoltzTraP2, band interpolation and Boltzmann transport (4 atoms, 3 bands, 616 irreducible k-points): 9 s on 4 vCPUs (AMD EPYC).", "Together these used 4.2 vCPU-minutes."]}}